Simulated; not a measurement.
{"property": "core-level binding energies and their shifts (XPS)", "surface": "hydroxylated anatase TiO₂(001), with 4.7 terminal OH per nm²", "species": "HNMe2 (dimethylamine), adsorbed whole. Its N is bonded to 1 Ti of the surface.", "structure_from": "r²SCAN+rVV10 in our DFT code relaxed it, after a search with a learned potential. It's the lowest structure found in which the adsorbate stays whole, but the search also met a lower product of a reaction. In that functional it lies at -1.17 eV from the clean slab and the free adsorbate.", "series": ["Core levels after adsorption of ammonia and the methylamines on hydroxylated anatase TiO₂(001), with 4.7 terminal OH per nm², changing the number of methyl groups", "Core levels after adsorption of HNMe2 on hydroxylated crystalline oxides, changing the oxide", "Core levels after adsorption of HNMe2 on anatase TiO₂(001), changing how the surface is ended"], "slab": "The slab was cut from the bulk crystal, with 4 trilayers, of which the lowest 2 are held. Split water has opened every third row of its Ti–O–Ti bridges, at places that were sought with the learned potential PET-MAD and ranked in r²SCAN+rVV10. Its back has the same ending, which is held too. Here its cell has 19 H, 78 O, 36 Ti, 2 C and N in all, on 1.28 nm², which makes 0.78 of the added species per nm². The spacing of the opened rows is this cell's, and the slab leaves out the real clean face's reconstruction. One OH in six gives no hydrogen bond.", "definition": "A binding energy is the energy that takes one electron out of that atom's core shell, with the other electrons relaxed and the nuclei held, as in the main line of an X-ray photoelectron spectrum (XPS). It counts from the clean face's vacuum level, with the substrate's own lines held where they are on the clean face, as spectra are aligned in practice. A measured spectrum counts from the sample's Fermi level, and so lies several eV lower, so it's the distances between the lines here, the substrate's included, that compare with one. A shift is this line less the other, so that a positive one is a higher binding energy. Its initial-state part is the change in the depth of the shell's Kohn–Sham level without a hole, and its final-state part is the rest, which is negative where the hole is better screened. Satellites, multiplets and vibrations are left out.", "method": "Plane-wave PAW DFT in VASP 6.6.1, in r²SCAN, HSE06 and PBEsol, all on that one structure, with a cutoff of 450 eV, real-space projectors, Gaussian smearing of 0.05 eV, a shifted 2×2 mesh, and the Coulomb kernel cut off across the vacuum. The PAW files are H, O, Ti_sv, C and N_GW. Each energy is the difference of two self-consistent total energies, with and without the hole (ΔSCF). The hole is spherical and has no spin, and the rest of the core is frozen. The runs have no spin. The electron leaves the slab. Our own classical correction turns the thin slab, with a hole in every cell, into a thick solid with one hole. It treats the hole as a charge in a layered dielectric (after Komsa and Pasquarello, Phys. Rev. Lett. 110, 095505, 2013), whose permittivity is the slab's own answer to a field in r²SCAN. With a hole the bands' fillings are held, with few or no empty bands, so VASP's warnings of too few bands and of their order are expected. The energy is minimised until a step gains under 3 meV, or for at most 16 steps (twice, if those still gain over 30), in PBEsol from the ground state's orbitals, and then in each other functional from the last one's. That aims at the state which grows out of the ground state, though where the hole pulls an empty level down, electrons can drift into it. HSE06 took one point of that mesh, plus r²SCAN's change from there to the whole mesh. Charges are Bader's, from critic2, and count the hole's own. They're only a rough guide to a shift, since a hole makes its atom's basin swell, and the border between two atoms of one element moves easily. So a species' gain of Bader electrons overstates what the hole draws from the slab, most of all where its atom is bonded to the surface. A bond here is a distance within about 0.4 Å of the sum of two covalent radii.", "scale": "The calculation gives only differences, so each functional is made to match one measured line of each element, which no shift depends on: N 1s at 405.52 eV in NH3 gas (as given by Jana and Herbert, 2023); C 1s at 290.84 eV in CH4 gas (as given by Wang and Chong, 2025); Ti 2p3/2 at 453.8 eV from the Fermi level in titanium (as given by the X-Ray Data Booklet), with HSE06 made to match r²SCAN on TiCl4 gas instead; O 1s at 539.9 eV in H2O gas (as given by Ozaki et al., 2016). ", "known_errors": "Our lab check was on OH, water and small molecules on oxides, half of them on TiO₂. r²SCAN missed 14 measured shifts between two lines of one element in one sample by 0.30 eV on average, or 11% of their mean size (HSE06 by 0.31 eV and PBEsol by 0.29 eV), and by 1.1 at most, and had the right sign in 14 of the 14 of 0.2 eV or more. It missed 4 distances between lines of unlike elements by 0.34 eV on average, or 0.16% (HSE06 by 0.26 eV and PBEsol by 0.53 eV), and by 0.5 at most. That met our own marks. A transition metal's own line in a compound is less sure: r²SCAN missed 6 measured shifts of Ti, Cr, Fe and Co between gases by 0.45 eV on average, or 18% (HSE06 by 0.30 eV). The scale of Ti is set in a metallic crystal, and carries over to other materials less well. On such scales r²SCAN's binding energies of gases were off from measurements by -0.1 to +0.1 eV for Sn, -1.2 to -0.3 eV for Ti, -1.1 to -0.3 eV for Cr, +0.3 to +0.4 eV for Fe and +0.2 to +0.9 eV for Co (at most 0.3%), and no other element was tested. A distance between such a line and another element's has that error too, and shifts between like compounds should be surer. On the molecules by which we chose the PAW files, r²SCAN's shifts differed on average from those of all-electron PySCF, whose whole core relaxes, by 0.04 eV for N (1%; 8 molecules; 0.02 eV in the final-state part alone), 0.05 eV for C (1%; 10 molecules; 0.03 eV in the final-state part alone), 0.09 eV for Ti (3%; 3 molecules; 0.10 eV in the final-state part alone) and 0.03 eV for O (2%; 8 molecules; 0.05 eV in the final-state part alone). In tests on a few insulators and semiconductors, a line moved by 0.03 eV on average and 0.16 at most with the holes twice as far apart, at the same coverage (21 holes, in PBEsol); by 0.03 eV on average and 0.10 at most with a thicker slab (9 holes, in PBEsol); by 0.01 eV on average and 0.08 at most with a finer k-mesh (15 holes, in PBEsol); by 0.03 eV on average and 0.13 at most with a cutoff of 600 eV and exact projectors (9 holes, in r²SCAN). Between our thin slabs of one compound, the distance of the substrate's own lines from each other varies by up to about 0.4 eV (0.7 in SrTiO₃). No shift of a surface species from a free molecule was checked against measurements, and such a one also has the error of the face's vacuum level. The lines are for this coverage, and include the field of the species in the other cells. In three PBEsol tests outside metals, a quarter of the coverage moved a line by 0.14 to 0.37 eV, or 14 to 27% of the species' change to the vacuum level. A line also depends on its structure: bonds 0.02 Å shorter moved one molecule's Hf 4f by 0.22 eV.", "substrate": {"about": "Its own lines are of a hole on one atom near the clean slab's middle, which is only 5 Å under its outermost atoms, moved by their initial-state shifts to the mean of that element's atoms there.", "binding_energy_eV": {"Ti 2p3/2": {"r²SCAN": 463.5, "HSE06": 463.84, "PBEsol": 463.03}, "O 1s": {"r²SCAN": 535.65, "HSE06": 535.76, "PBEsol": 535.69}}, "standard_deviation_of_those_atoms'_levels_in_r²SCAN_eV": {"Ti": 0.06, "O": 0.12}, "electronic_permittivity_in_the_slab's_middle_in_r²SCAN": 5.7, "change_of_the_vacuum_level_from_the_clean_face's_in_r²SCAN_eV": -0.64}, "lines": [{"line": "N 1s", "atom": "N1", "which_is": "N in HNMe2, bonded to H and 2 C, and to Ti of the surface", "atoms_like_it_with_itself": 1, "bond_lengths_ang": {"H": [1.02], "C": [1.47, 1.47], "surface Ti": [2.26]}, "height_over_the_clean_face's_outermost_heavy_atom_ang": 0.6, "binding_energy_eV": {"r²SCAN": 405.45, "HSE06": 405.59, "PBEsol": 405.49}, "shifts": [{"from": "free HNMe2's N bonded to H and 2 C", "eV": {"r²SCAN": 0.59, "HSE06": 0.71, "PBEsol": 0.52}, "initial-state_part_in_r²SCAN_eV": 2.49, "final-state_part_in_r²SCAN_eV": -1.9}], "in_r²SCAN": {"bader_charge_without_and_with_the_hole_e": [-1.16, -1.21], "species'_gain_of_bader_electrons_with_the_hole": 0.2, "correction_for_the_hole's_images_already_included_eV": 2.67}}, {"line": "C 1s", "atom": "C2", "which_is": "C in HNMe2, bonded to 3 H and N", "atoms_like_it_with_itself": 2, "bond_lengths_ang": {"H": [1.09, 1.09, 1.09], "N": [1.47]}, "height_over_the_clean_face's_outermost_heavy_atom_ang": 1.3, "binding_energy_eV": {"r²SCAN": 291.22, "HSE06": 291.29, "PBEsol": 291.14}, "shifts": [{"from": "free HNMe2's C bonded to 3 H and N", "eV": {"r²SCAN": -0.18, "HSE06": -0.13, "PBEsol": -0.27}, "initial-state_part_in_r²SCAN_eV": 1.24, "final-state_part_in_r²SCAN_eV": -1.42}], "in_r²SCAN": {"bader_charge_without_and_with_the_hole_e": [0.34, -0.79], "species'_gain_of_bader_electrons_with_the_hole": 0.14, "range_of_the_like_atoms'_initial-state_shifts_from_this_one_eV": [0.0, 0.25], "correction_for_the_hole's_images_already_included_eV": 2.78}}, {"line": "Ti 2p3/2", "atom": "Ti3", "which_is": "surface Ti bonded to 5 O, and to N of the species", "atoms_like_it_with_itself": 1, "bond_lengths_ang": {"O": [1.82, 1.89, 1.9, 1.96, 2.02], "species N": [2.26]}, "height_over_the_clean_face's_outermost_heavy_atom_ang": -1.6, "binding_energy_eV": {"r²SCAN": 463.34, "HSE06": 463.61, "PBEsol": 462.91}, "shifts": [{"from": "the substrate's own line", "eV": {"r²SCAN": -0.16, "HSE06": -0.23, "PBEsol": -0.12}, "initial-state_part_in_r²SCAN_eV": -0.28, "final-state_part_in_r²SCAN_eV": 0.12}], "in_r²SCAN": {"bader_charge_without_and_with_the_hole_e": [2.31, 2.1], "correction_for_the_hole's_images_already_included_eV": 2.34}}], "agreement_of_the_functionals": {"shifts_whose_sign_they_agree_on": 3, "shifts_whose_sign_they_disagree_on": 0, "their_mean_span": "0.14 eV, or 46% of the shifts' mean size"}, "clean_face's_top_atoms'_binding_energies_in_r²SCAN_eV": ["Ti bonded to 5 O, 1.7 Å deep: 463.21"], "structure": {"about": "In Å, with z along the outward normal. The atoms with lines are numbered, and the rest of the species and the slab's nearest atoms follow.", "cell_ang": [[11.325, 0.0, 0.0], [0.0, 11.325, 0.0], [0.0, 0.0, 24.0]], "atoms": ["N1 0.00 0.00 0.00", "C2 0.82 -1.04 0.64", "Ti3 -0.45 -0.16 -2.21", "C -1.32 0.12 0.66", "H 1.77 -1.15 0.11", "H 1.01 -0.79 1.69", "H 0.29 -1.99 0.59", "H 0.48 0.89 0.07", "H -1.88 0.94 0.21", "H -1.21 0.30 1.73", "H -1.86 -0.81 0.51", "O -0.64 -1.90 -1.68", "O -0.57 1.69 -1.84", "O 1.39 -0.17 -2.65", "O -2.35 -0.11 -2.69", "O -0.47 -0.15 -4.23", "O 3.36 -1.76 -1.58", "O -0.12 -4.56 -0.76", "O -4.18 1.54 -1.58", "Ti 1.37 -0.11 -4.64", "Ti -2.32 -0.11 -4.64", "Ti 3.31 -0.10 -2.35", "O 3.20 1.55 -1.55", "H 1.94 -4.59 -0.61", "Ti -0.48 -3.57 -2.22", "O -4.24 -1.77 -1.60", "H -1.49 4.22 -0.13", "Ti -0.50 3.36 -2.23"]}, "run_times": ["the ground state of a slab in VASP, in PBEsol and then r²SCAN, with its answer to a field (136 atoms): 1,555 s on 16 vCPUs (Intel Xeon).", "the ground state of a slab in VASP, in PBEsol and then r²SCAN and then HSE06 (136 atoms): 3,655 s on 16 vCPUs (AMD EPYC).", "a core hole of a slab in VASP, in PBEsol and then r²SCAN, 3 runs (136 atoms): 804 to 921 s each on 16 vCPUs (AMD EPYC).", "a core hole of a slab in VASP, in PBEsol and then r²SCAN and then HSE06, 3 runs (136 atoms): 1,834 to 3,700 s each on 16 vCPUs (AMD EPYC, Intel Xeon)."]}